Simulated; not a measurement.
{"formula": "Ba3Sr3As2P4", "space_group": "P-62m", "property": "barrier to an ion's migration", "of": {"ion": "Ba", "charge": 2, "mechanism": "vacancy", "path": "the easiest that leads in all three directions"}, "method": {"name": "r²SCAN+rVV10 in a supercell, on paths from nudged elastic bands in the learned potential PET-MAD", "program": "The DFT code, with UPET 0.3.1 and ASE 3.30 for the paths", "known_error": "For doubly charged ions in crystals without moments we have compared only four barriers with measurements, which plain r²SCAN missed by 0.1 to 0.3 eV, three of them too low; the highest of those barriers is about 2.7 eV."}, "notes": ["The barrier is the least energy, above the lowest form of one isolated vacancy, at which the hops that were found join into one network in three directions. The energy to make the vacancy, its binding to other defects, and zero-point motion are left out.", "The supercell has 72 atoms and repeats every 12.7 Å, with the crystal's lattice held. The vacancy is made by removing Ba²⁺, against a uniform background charge, so no polaron goes with it.", "The potential's own figures and the size corrections come from structures that the learned potential PET-MAD relaxed and DFT didn't. The potential was trained on r²SCAN, and has no notion of charge.", "Each energy has its own size correction, for the strain between the defect and its periodic copies, which the potential finds in a cell of 216 atoms. By a sum over point charges, the charge's interaction with its copies makes the barrier too high by about 2.1 eV divided by the static permittivity, which wasn't calculated.", "The search follows a limited number of forms and hops, and can miss a lower path.", "Fixed settings of the search for hops, unless a run says otherwise: BFGS relaxes the defect's forms to 0.015 eV/Å or for 150 steps, whichever comes first. Each hop is first relaxed halfway along, in up to 5 of the roomiest ways past the atoms in between. Only hops that may bear on a barrier, and a few more, get a band, by one of those ways. Another way gets one only if its middle lies below that band's top, so a lower way can be missed. A band starts with 5 to 9 images between its ends, and has springs of 1 eV/Å² and the improved tangent. FIRE moves it to 0.3 eV/Å or for 25 steps, and then, with its top image climbing and looser limits for the others, to 0.04 eV/Å or for 80 steps. A band that passes a resting place is split there. A top image that hasn't settled is then moved on its own, by BFGS. A hop is given up if its ends relax to other places, if over 0.12 eV/Å is left on its top image, or if an atom jumps over 2.2 Å between images. In a larger cell BFGS relaxes each form and saddle to 0.01 eV/Å or for 110 steps, with a saddle kept from moving along its unstable mode, or along its band if none is found. It counts as lost there if its fastest atom's distance to one of its 4 nearest neighbours changes by over 0.3 Å. Any band still running 120 minutes into the search is stopped, and so is any relaxation at 180 minutes.", "Fixed settings of the denser bands in PET-MAD: up to 12 hops that still have no saddle, and may decide the easiest path or the barrier that was asked for, get such bands from two starts, and keep the lower. Those have 7 to 35 images between their ends, whatever number the run has set, and springs of 5 eV/Å². FIRE moves them whole for up to 250 steps, and only then do their top images climb, by BFGS. They are given up 220 minutes into the search, and in this potential the search's other two limits on time are 180 minutes longer than usual.", "Fixed settings of DFT's correction of a hop: it takes up to 10 quasi-Newton steps, which start from the potential's force constants and move no atom over 0.2 Å. They end once the next is predicted to change the energy by under 0.02 eV, or 0.06 after the last that is allowed, and that change is added. A saddle whose first forces reach 0.15 eV/Å (rms) is also tested by a step off it, if any step is left."], "caution": "Some of these results are doubtful; see the notes after them.", "values": {"barrier_in_all_three_directions_by_its_own_sites_alone_eV": 3.14, "hops_calculated_in_DFT": [{"between": "two Ba sites", "length_Å": 6.34, "direction": "along c", "saddle_above_the_lowest_form_eV": 3.14}], "neighbours_of_the_moving_ion": {"at_the_limiting_saddle": "4 P at 3.05 Å and 3 Sr at 3.05 to 3.13 Å", "nearest_other_atom_there": "As at 3.33 Å", "nearest_P_there_had_they_not_moved": "2.97 Å", "nearest_P_when_it_is_on_its_lattice_site": "4 at 3.32 Å"}, "size_correction_in_the_barrier_eV": -0.15, "by_the_learned_potential_alone": {"barrier_in_all_three_directions_by_its_own_sites_alone_eV": 2.97, "energies_along_the_limiting_hop_without_size_correction_eV": [0.0, 0.62, 1.95, 2.72, 3.0, 3.12, 2.95, 2.66, 1.84, 0.58, 0.0], "limiting_hop_bows_by_Å": 0.3}}, "structure": {"cell": {"a": 8.29, "c": 6.335}, "sites": [["Ba", "3f", 0.368, 0, 0], ["Sr", "3g", 0.6878, 0, 0.5], ["As", "2e", 0, 0, 0.1983], ["P", "4h", "1/3", "2/3", 0.3199]], "relaxed_in": "r²SCAN+rVV10", "starting_structure": "a calculated one from the Open Quantum Materials Database"}, "ground_state": {"method": "r²SCAN+rVV10", "program": "dft", "energy_above_hull_meV_per_atom": 11, "magnetic_order": "none"}, "notes_on_the_results": {"notes": ["Only hops between Ba's own sites were tried, and the limiting one is 6.34 Å long, while Sr has like sites 4.13 Å from them. A path by way of those is probably lower, so this needn't be Ba's real barrier. In three zinc-blende alloys, an ion's barrier by such long hops was 1.7 to 2.3 times that by short ones, at a composition where it had most of the sites.", "The path also needs 1 other kind of hop, with a lower saddle, which this calculation left to the potential.", "On the potential's vacancy and saddle, r²SCAN+rVV10 found forces of 0.18 eV/Å (rms). Relaxing them in r²SCAN+rVV10 moved atoms by up to 0.09 Å. That took 1 step for the vacancy and 1 step for the saddle.", "Of 6 candidate hops, the potential has a finished band for 4. The search dropped 1 of the 6 beforehand, for lying over about 5 eV halfway or for sliding to another resting place. With no correction for the cell's size, it has the limiting hop's top at 3.12 eV. The lowest hops that this calculation left to the potential are one of 4.56 Å in the ab plane, with its top at 1.25 eV; one of 5.28 Å along ⟨1 −1 0⟩, at 2.44 eV; one of 8.25 Å, at 4.38 eV. Those with no finished band include one of 8.29 Å along a, whose roughly relaxed middle lies at 4.47 eV.", "The easiest path, which crosses the crystal in the ab plane, takes 1.14 eV, by a calculation that rests partly on structures which only the potential relaxed.", "In the supercell the potential has 1.25 eV for the saddle that limits its own easiest path, and on the same structures, with no atom moved, a second potential, PET-OMat, has 1.16 eV.", "The remaining notes are on the crystal's structure and ground state.", "At its size, the gap in r²SCAN+rVV10 is typically 20 to 40% too narrow, by our tests, and can be under half the real one."]}, "run_times": {"this_property": ["The learned potential PET-MAD, relaxations and nudged elastic bands for a vacancy's hops, then single points of the smaller cell in PET-OMat (71 atoms, at least 4 paths, minima and saddles relaxed again with 215 atoms): 4.2 min on 16 vCPUs (Intel Xeon).", "The learned potential PET-MAD, finite-difference Hessian to precondition DFT's steps, 2 runs (71 atoms): 33 to 34 s each on 4 vCPUs (Intel Xeon).", "r²SCAN+rVV10 single point, 5 runs (71 atoms, 2×2×2 k-mesh, charged cell): 18 to 62 s each on 16 vCPUs, summing to 2.5 min.", "Together these used 1.8 vCPU-hours."]}}